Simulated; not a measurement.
{"material": "amorphous Y₀.₈Si₀.₂O₁.₆ on InGaSb₂", "family": "amorphous insulators on silicon, germanium and other cubic channels", "design": {"channel": "InGaSb2", "host": "Y", "guest": "Si", "share": 0.2, "nitrogen": 0}, "what": "one periodic stack of amorphous Y₀.₈Si₀.₂O₁.₆ and InGaSb₂(001), with two interfaces", "formula": "Ga24In24Y52O116Sb40Si13", "method": "A stack is periodic, with two abrupt interfaces on InGaSb₂(001), and has no native oxide, interlayer, hydrogen or fixed charge. Both of the channel's faces end in Ga and In. The insulator has just enough extra anions to take the electrons of the faces' cut bonds. The channel is an unstrained, ordered cell of eight atoms, and not a random alloy. The insulator was melted and quenched between the faces by the learned potential PET-MAD, with every mass set to 25 u, under restraints that keep the channel whole, its back bonds free of anions, the anions apart and the film unpolarised. Then r²SCAN relaxed it for up to about eight steps at one k-point, with the channel's inner planes held, and lined up the two sides by the potentials at their atoms. The insulator's edges are medians over 6 cells of the glass alone, which PET-MAD quenched and r²SCAN relaxed. They are from PBE0 with 1/ε∞ of exact exchange, in one snapshot of PET-MAD's zero-point and 300 K vibrations. The channel's edges are HSE06's at r²SCAN's lattice, with the valence edge raised as spin–orbit coupling raises r²SCAN's. The code is our DFT code, but for the channel's lattice and spin–orbit shift and the glass's ε∞, which are VASP's.", "check_against_measurements": {"summary": "This method failed its check, against internal photoemission from one group on 12 channels and photoemission from seven groups on silicon. Between channels, a change in the insulator's conduction edge over the channel's valence edge was 0.68 eV off (root mean square), where 0.5 was allowed and predicting no change gives 0.70. A change of insulator was 0.69 eV off for electrons, against 0.64, and 0.87 for holes, against 0.92. Without silica, both were about twice as far off as predicting no change. Against internal photoemission, the conduction edges of insulators other than silica lay 0.5 eV too low on silicon, on average, and 0.5 eV too high on germanium. Barriers for holes were 0.7 eV too high on average, and Al₂O₃'s and HfO₂'s on silicon 0.9 to 2.3 eV too high. Nine of the alloy channels weren't compared, SiGe among them. The channel's gap, which the barrier for electrons subtracts, is unchecked, as are the density, the permittivity and the bonds.", "properties": {}}, "caveats": ["The potential feels no long-range field, and it sets where the ions near the interface end up, and so the interface's dipole. Melting eight pairs again in r²SCAN moved their mean barriers by up to 0.7 eV, and the standard errors leave that out.", "A stack has a gap if r²SCAN gives it over 0.3 eV at its one k-point. The others are averaged in, and the mean is unsound if they are the majority.", "By our own rule, a cell is partly crystallised if its cations' strongest Bragg peak is over half a perfect crystal's. Glassy ones have 0.15 to 0.4 of it, and some lie between.", "The hybrid's gaps of these glasses can miss those of real films by about 2 eV either way. Silica's is 9.9 eV against a measured 8.9 (Afanas'ev and Stesmans, 2000)."], "caution": "Some of these results are doubtful; see the notes after them.", "this_stack": {"electron_barrier_ev": 3.462, "hole_barrier_ev": 2.689, "r2scan_gap_at_one_k_point_ev": 1.07}, "mean_of_all_stacks": {"electron_barrier_ev": 3.152, "hole_barrier_ev": 2.999, "percent_with_a_gap": 100.0}, "partly_crystallised": false, "strongest_bragg_peak_of_the_cations": 0.193, "mean_atom_of_the_channel_faces": {"bonds_to_insulator_anions": 2.0, "bonds_to_insulator_cations": 0.125, "bonds_along_the_face": 0.0, "share_with_under_four_bonds": 0.125}, "largest_force_left_ev_angstrom": 0.108, "quench_ps": 13.8, "structure_from_learned_potential": {"lattice_angstrom": [[12.697, 0.0, 0.0], [0.0, 12.697, 0.0], [0.0, 0.0, 34.12]], "sites_fractional": [["Ga", 0.9909, 0.9893, 0.4575], ["In", 0.2724, 0.2956, 0.468], ["Ga", 0.992, 0.5345, 0.4746], ["In", 0.2139, 0.7117, 0.469], ["Ga", 0.5275, 0.0558, 0.473], ["In", 0.74, 0.2471, 0.4488], ["Ga", 0.4841, 0.4888, 0.4701], ["In", 0.7756, 0.8034, 0.4666], ["Sb", 0.1044, 0.3905, 0.4252], ["Sb", 0.3844, 0.1399, 0.424], ["Sb", 0.1254, 0.8703, 0.4193], ["Sb", 0.3785, 0.623, 0.4233], ["Sb", 0.6027, 0.3852, 0.4147], ["Sb", 0.8875, 0.1225, 0.4105], ["Sb", 0.6087, 0.8942, 0.4248], ["Sb", 0.8761, 0.6389, 0.4209], ["Ga", 0.0068, 0.2578, 0.372], ["In", 0.2563, 0.0047, 0.3745], ["Ga", 0.002, 0.7528, 0.3727], ["In", 0.2465, 0.4991, 0.374], ["Ga", 0.4993, 0.2485, 0.3714], ["In", 0.7443, 0.9953, 0.3708], ["Ga", 0.4987, 0.7529, 0.3758], ["In", 0.7519, 0.504, 0.3727], ["Sb", 0.1164, 0.125, 0.3256], ["Sb", 0.3836, 0.375, 0.3256], ["Sb", 0.1164, 0.625, 0.3256], ["Sb", 0.3836, 0.875, 0.3256], ["Sb", 0.6164, 0.125, 0.3256], ["Sb", 0.8836, 0.375, 0.3256], ["Sb", 0.6164, 0.625, 0.3256], ["Sb", 0.8836, 0.875, 0.3256], ["Ga", 0.0, 0.0, 0.2791], ["In", 0.25, 0.25, 0.2791], ["Ga", 0.0, 0.5, 0.2791], ["In", 0.25, 0.75, 0.2791], ["Ga", 0.5, 0.0, 0.2791], ["In", 0.75, 0.25, 0.2791], ["Ga", 0.5, 0.5, 0.2791], ["In", 0.75, 0.75, 0.2791], ["Sb", 0.1164, 0.375, 0.2326], ["Sb", 0.3836, 0.125, 0.2326], ["Sb", 0.1164, 0.875, 0.2326], ["Sb", 0.3836, 0.625, 0.2326], ["Sb", 0.6164, 0.375, 0.2326], ["Sb", 0.8836, 0.125, 0.2326], ["Sb", 0.6164, 0.875, 0.2326], ["Sb", 0.8836, 0.625, 0.2326], ["Ga", 0.0, 0.25, 0.1861], ["In", 0.25, 0.0, 0.1861], ["Ga", 0.0, 0.75, 0.1861], ["In", 0.25, 0.5, 0.1861], ["Ga", 0.5, 0.25, 0.1861], ["In", 0.75, 0.0, 0.1861], ["Ga", 0.5, 0.75, 0.1861], ["In", 0.75, 0.5, 0.1861], ["Sb", 0.1164, 0.125, 0.1396], ["Sb", 0.3836, 0.375, 0.1396], ["Sb", 0.1164, 0.625, 0.1396], ["Sb", 0.3836, 0.875, 0.1396], ["Sb", 0.6164, 0.125, 0.1396], ["Sb", 0.8836, 0.375, 0.1396], ["Sb", 0.6164, 0.625, 0.1396], ["Sb", 0.8836, 0.875, 0.1396], ["Ga", 0.0022, 0.9993, 0.0949], ["In", 0.2434, 0.2544, 0.0933], ["Ga", 0.9942, 0.5101, 0.0936], ["In", 0.2558, 0.7451, 0.0916], ["Ga", 0.5092, 0.9933, 0.0939], ["In", 0.7426, 0.2573, 0.0947], ["Ga", 0.5054, 0.4962, 0.0911], ["In", 0.7522, 0.7498, 0.0902], ["Sb", 0.1107, 0.3879, 0.0484], ["Sb", 0.3972, 0.1334, 0.0524], ["Sb", 0.1184, 0.8755, 0.0465], ["Sb", 0.3757, 0.6037, 0.045], ["Sb", 0.619, 0.3692, 0.0421], ["Sb", 0.8984, 0.1473, 0.0548], ["Sb", 0.6105, 0.869, 0.0414], ["Sb", 0.8952, 0.6323, 0.041], ["Ga", 0.9633, 0.2984, 0.0032], ["In", 0.2761, 0.9942, 0.0117], ["Ga", 0.0552, 0.7321, 0.9955], ["In", 0.2746, 0.4325, 0.9955], ["Ga", 0.4871, 0.2431, 0.9947], ["In", 0.7657, 0.0135, 0.0197], ["Ga", 0.5026, 0.6761, 0.9907], ["In", 0.757, 0.4971, 0.997], ["O", 0.2193, 0.1157, 0.9616], ["Y", 0.953, 0.5897, 0.922], ["Y", 0.4649, 0.4595, 0.9263], ["O", 0.6701, 0.2, 0.5652], ["Y", 0.655, 0.3884, 0.6062], ["O", 0.8063, 0.2274, 0.5057], ["O", 0.1685, 0.6973, 0.8199], ["O", 0.4753, 0.7862, 0.5552], ["O", 0.9146, 0.1308, 0.5675], ["Y", 0.9152, 0.5165, 0.7348], ["Y", 0.1662, 0.3569, 0.7803], ["O", 0.9573, 0.6941, 0.873], ["O", 0.46, 0.6639, 0.7101], ["Si", 0.2979, 0.0174, 0.8503], ["O", 0.0126, 0.7505, 0.945], ["Y", 0.5648, 0.6298, 0.5929], ["Y", 0.6801, 0.3679, 0.7596], ["O", 0.9413, 0.7932, 0.7312], ["Y", 0.0981, 0.8035, 0.8898], ["O", 0.1932, 0.3331, 0.9533], ["Si", 0.3841, 0.7159, 0.6767], ["O", 0.7229, 0.2617, 0.6499], ["Y", 0.3319, 0.696, 0.5794], ["Y", 0.4312, 0.1757, 0.7691], ["O", 0.3135, 0.4524, 0.6853], ["Y", 0.365, 0.3917, 0.5617], ["Y", 0.3793, 0.306, 0.6548], ["Y", 0.3307, 0.7569, 0.8096], ["O", 0.4078, 0.5955, 0.7994], ["Y", 0.1779, 0.552, 0.6582], ["Y", 0.2279, 0.8725, 0.7153], ["Y", 0.6244, 0.9285, 0.9386], ["O", 0.7474, 0.3157, 0.847], ["O", 0.206, 0.5399, 0.761], ["O", 0.1679, 0.6435, 0.9849], ["Y", 0.5005, 0.1515, 0.5773], ["O", 0.7743, 0.6179, 0.7318], ["O", 0.7431, 0.7571, 0.5251], ["Y", 0.8368, 0.1215, 0.6228], ["Y", 0.9021, 0.9772, 0.5413], ["Y", 0.6212, 0.8862, 0.5534], ["O", 0.5063, 0.9508, 0.8934], ["Y", 0.8288, 0.0625, 0.7904], ["O", 0.8889, 0.7851, 0.6598], ["O", 0.7956, 0.2176, 0.7677], ["Y", 0.1078, 0.0498, 0.781], ["Y", 0.0807, 0.7165, 0.5551], ["Y", 0.9108, 0.9592, 0.6962], ["Y", 0.7998, 0.3652, 0.9109], ["O", 0.925, 0.261, 0.6601], ["O", 0.7842, 0.549, 0.9388], ["O", 0.3533, 0.2078, 0.5488], ["O", 0.3566, 0.8393, 0.7592], ["O", 0.1371, 0.2055, 0.7584], ["O", 0.9342, 0.6446, 0.574], ["O", 0.8045, 0.394, 0.7056], ["Y", 0.0249, 0.0754, 0.8754], ["Y", 0.1211, 0.976, 0.6172], ["O", 0.3907, 0.8444, 0.6813], ["Y", 0.5015, 0.1292, 0.8927], ["O", 0.2446, 0.7179, 0.9143], ["Y", 0.3859, 0.5161, 0.7374], ["Y", 0.7489, 0.5773, 0.5156], ["O", 0.9832, 0.0452, 0.6466], ["Si", 0.2434, 0.1204, 0.6995], ["O", 0.4973, 0.0046, 0.5221], ["O", 0.5435, 0.0175, 0.7665], ["Y", 0.0198, 0.7779, 0.7934], ["O", 0.059, 0.4448, 0.6381], ["Y", 0.9122, 0.3137, 0.8122], ["Y", 0.8622, 0.5832, 0.8315], ["O", 0.8264, 0.457, 0.788], ["O", 0.4027, 0.0588, 0.8277], ["O", 0.8231, 0.4253, 0.6279], ["O", 0.2625, 0.6909, 0.6869], ["O", 0.1245, 0.5425, 0.9181], ["O", 0.4162, 0.3617, 0.9792], ["O", 0.7634, 0.0293, 0.9601], ["Y", 0.5672, 0.6398, 0.8238], ["Y", 0.6632, 0.9051, 0.6478], ["Y", 0.7607, 0.7843, 0.7518], ["O", 0.4155, 0.5539, 0.5677], ["Y", 0.5645, 0.9281, 0.8236], ["O", 0.669, 0.7663, 0.6052], ["Y", 0.5113, 0.8629, 0.7311], ["O", 0.317, 0.0684, 0.8955], ["Y", 0.628, 0.6018, 0.6972], ["Si", 0.151, 0.5776, 0.8021], ["O", 0.7648, 0.0327, 0.6705], ["Si", 0.2423, 0.019, 0.9302], ["Y", 0.108, 0.2826, 0.6209], ["O", 0.5189, 0.7721, 0.9499], ["O", 0.8523, 0.7522, 0.8055], ["Y", 0.4002, 0.8129, 0.9041], ["O", 0.9038, 0.8918, 0.4824], ["O", 0.8718, 0.3789, 0.9749], ["O", 0.547, 0.99, 0.6854], ["O", 0.0177, 0.3339, 0.5703], ["O", 0.0889, 0.6276, 0.496], ["O", 0.9667, 0.0645, 0.7414], ["Y", 0.3989, 0.4401, 0.8303], ["O", 0.9113, 0.4628, 0.878], ["O", 0.1268, 0.8812, 0.7657], ["Y", 0.0043, 0.2229, 0.7185], ["O", 0.1754, 0.2416, 0.5154], ["O", 0.7192, 0.8142, 0.9125], ["Y", 0.3476, 0.9118, 0.5367], ["O", 0.5123, 0.1574, 0.9541], ["O", 0.2409, 0.0424, 0.7379], ["O", 0.4915, 0.3299, 0.599], ["O", 0.2053, 0.4934, 0.8326], ["O", 0.7722, 0.9616, 0.742], ["O", 0.1655, 0.1328, 0.5833], ["O", 0.0778, 0.8438, 0.6769], ["O", 0.155, 0.201, 0.6802], ["Y", 0.8311, 0.8447, 0.8631], ["O", 0.872, 0.0035, 0.895], ["O", 0.5848, 0.436, 0.8221], ["O", 0.0086, 0.896, 0.8448], ["O", 0.0247, 0.6303, 0.6905], ["O", 0.3125, 0.9348, 0.9547], ["O", 0.8427, 0.1992, 0.9157], ["O", 0.7908, 0.9403, 0.5951], ["Si", 0.821, 0.3382, 0.6632], ["O", 0.0125, 0.8677, 0.5764], ["O", 0.4729, 0.7793, 0.8464], ["O", 0.2632, 0.3534, 0.6117], ["O", 0.2429, 0.0201, 0.6668], ["O", 0.1765, 0.6382, 0.5993], ["O", 0.4138, 0.1476, 0.6299], ["O", 0.5501, 0.9811, 0.6016], ["Y", 0.9497, 0.4772, 0.59], ["O", 0.6237, 0.1637, 0.4872], ["O", 0.0756, 0.3317, 0.8331], ["O", 0.0108, 0.0685, 0.5009], ["O", 0.508, 0.5858, 0.8845], ["Y", 0.8445, 0.7748, 0.5987], ["O", 0.6183, 0.3792, 0.9001], ["O", 0.0034, 0.3693, 0.752], ["O", 0.9014, 0.4835, 0.5115], ["O", 0.7334, 0.025, 0.5248], ["O", 0.1134, 0.2101, 0.9035], ["O", 0.6465, 0.7867, 0.6976], ["O", 0.5718, 0.2341, 0.7434], ["O", 0.5612, 0.4807, 0.7361], ["O", 0.0376, 0.1996, 0.9763], ["Y", 0.9845, 0.2283, 0.5235], ["Si", 0.2129, 0.6151, 0.941], ["O", 0.5759, 0.5668, 0.9686], ["O", 0.4264, 0.6862, 0.6337], ["O", 0.317, 0.5434, 0.9497], ["O", 0.2431, 0.7685, 0.5261], ["O", 0.3446, 0.3868, 0.8856], ["O", 0.2536, 0.0422, 0.5205], ["Si", 0.2365, 0.1519, 0.543], ["O", 0.9623, 0.1319, 0.8208], ["O", 0.2903, 0.904, 0.5964], ["O", 0.6704, 0.0765, 0.8987], ["Si", 0.1394, 0.2184, 0.9497], ["O", 0.0217, 0.5852, 0.7928], ["Si", 0.7131, 0.1508, 0.5241], ["O", 0.6005, 0.786, 0.7829], ["Si", 0.7898, 0.0847, 0.9165], ["Y", 0.4062, 0.9825, 0.6409], ["Y", 0.1668, 0.3862, 0.8853], ["O", 0.5371, 0.2488, 0.846], ["Si", 0.6229, 0.3431, 0.8532], ["O", 0.3521, 0.3431, 0.7814], ["Si", 0.9894, 0.7524, 0.6883], ["O", 0.3514, 0.1886, 0.707], ["O", 0.2875, 0.8888, 0.8566], ["Y", 0.6522, 0.0903, 0.7197], ["O", 0.3838, 0.4024, 0.4942], ["O", 0.1345, 0.969, 0.9138], ["Y", 0.6529, 0.6523, 0.9158], ["O", 0.7163, 0.6434, 0.8561], ["O", 0.7323, 0.9489, 0.8275], ["O", 0.6027, 0.5426, 0.4896], ["O", 0.6016, 0.5219, 0.6416], ["O", 0.6886, 0.5213, 0.568], ["O", 0.1863, 0.0646, 0.8374]]}, "structure_after_r2scan": {"lattice_angstrom": [[12.697, 0.0, 0.0], [0.0, 12.697, 0.0], [0.0, 0.0, 34.12]], "sites_fractional": [["Ga", 0.9841, 0.9851, 0.4558], ["In", 0.2667, 0.2833, 0.4666], ["Ga", 0.9862, 0.5168, 0.4661], ["In", 0.2016, 0.6999, 0.4661], ["Ga", 0.523, 0.0428, 0.4714], ["In", 0.7372, 0.2477, 0.4508], ["Ga", 0.4802, 0.4827, 0.4715], ["In", 0.7752, 0.7894, 0.4651], ["Sb", 0.1081, 0.3819, 0.4215], ["Sb", 0.3836, 0.135, 0.4229], ["Sb", 0.1218, 0.8673, 0.4187], ["Sb", 0.3773, 0.6214, 0.4244], ["Sb", 0.6001, 0.383, 0.4157], ["Sb", 0.8832, 0.1251, 0.4107], ["Sb", 0.6081, 0.885, 0.4246], ["Sb", 0.8767, 0.6376, 0.4167], ["Ga", 0.0047, 0.2547, 0.3708], ["In", 0.2544, 0.002, 0.3744], ["Ga", 0.0016, 0.753, 0.3709], ["In", 0.2488, 0.4999, 0.3736], ["Ga", 0.4982, 0.247, 0.3711], ["In", 0.7418, 0.9931, 0.3714], ["Ga", 0.4961, 0.7502, 0.3755], ["In", 0.7486, 0.5013, 0.3725], ["Sb", 0.1164, 0.125, 0.3256], ["Sb", 0.3836, 0.375, 0.3256], ["Sb", 0.1164, 0.625, 0.3256], ["Sb", 0.3836, 0.875, 0.3256], ["Sb", 0.6164, 0.125, 0.3256], ["Sb", 0.8836, 0.375, 0.3256], ["Sb", 0.6164, 0.625, 0.3256], ["Sb", 0.8836, 0.875, 0.3256], ["Ga", 0.0, 0.0, 0.2791], ["In", 0.25, 0.25, 0.2791], ["Ga", 0.0, 0.5, 0.2791], ["In", 0.25, 0.75, 0.2791], ["Ga", 0.5, 0.0, 0.2791], ["In", 0.75, 0.25, 0.2791], ["Ga", 0.5, 0.5, 0.2791], ["In", 0.75, 0.75, 0.2791], ["Sb", 0.1164, 0.375, 0.2326], ["Sb", 0.3836, 0.125, 0.2326], ["Sb", 0.1164, 0.875, 0.2326], ["Sb", 0.3836, 0.625, 0.2326], ["Sb", 0.6164, 0.375, 0.2326], ["Sb", 0.8836, 0.125, 0.2326], ["Sb", 0.6164, 0.875, 0.2326], ["Sb", 0.8836, 0.625, 0.2326], ["Ga", 0.0, 0.25, 0.1861], ["In", 0.25, 0.0, 0.1861], ["Ga", 0.0, 0.75, 0.1861], ["In", 0.25, 0.5, 0.1861], ["Ga", 0.5, 0.25, 0.1861], ["In", 0.75, 0.0, 0.1861], ["Ga", 0.5, 0.75, 0.1861], ["In", 0.75, 0.5, 0.1861], ["Sb", 0.1164, 0.125, 0.1396], ["Sb", 0.3836, 0.375, 0.1396], ["Sb", 0.1164, 0.625, 0.1396], ["Sb", 0.3836, 0.875, 0.1396], ["Sb", 0.6164, 0.125, 0.1396], ["Sb", 0.8836, 0.375, 0.1396], ["Sb", 0.6164, 0.625, 0.1396], ["Sb", 0.8836, 0.875, 0.1396], ["Ga", 0.0015, 0.9987, 0.0945], ["In", 0.2457, 0.2518, 0.0932], ["Ga", 0.998, 0.5078, 0.093], ["In", 0.2543, 0.7454, 0.0907], ["Ga", 0.5091, 0.9923, 0.0939], ["In", 0.7386, 0.2603, 0.0944], ["Ga", 0.5036, 0.498, 0.0904], ["In", 0.7514, 0.7506, 0.0899], ["Sb", 0.1066, 0.3764, 0.0478], ["Sb", 0.3959, 0.1286, 0.0507], ["Sb", 0.1152, 0.8749, 0.0447], ["Sb", 0.3674, 0.5969, 0.0441], ["Sb", 0.6149, 0.3691, 0.0399], ["Sb", 0.8857, 0.1368, 0.0545], ["Sb", 0.602, 0.8614, 0.0415], ["Sb", 0.8978, 0.6324, 0.0412], ["Ga", 0.9616, 0.2752, 0.0039], ["In", 0.2721, 0.992, 0.0093], ["Ga", 0.0508, 0.7329, 0.9924], ["In", 0.2655, 0.4206, 0.9934], ["Ga", 0.4819, 0.2371, 0.9921], ["In", 0.7513, 0.0079, 0.0166], ["Ga", 0.4935, 0.6637, 0.9888], ["In", 0.7741, 0.4826, 0.0002], ["O", 0.2185, 0.1042, 0.9574], ["Y", 0.9485, 0.5846, 0.9208], ["Y", 0.4508, 0.4538, 0.9241], ["O", 0.6635, 0.177, 0.5649], ["Y", 0.648, 0.3672, 0.6039], ["O", 0.7997, 0.2139, 0.5069], ["O", 0.1579, 0.6753, 0.8125], ["O", 0.4643, 0.7665, 0.5516], ["O", 0.9086, 0.114, 0.5672], ["Y", 0.9033, 0.4894, 0.733], ["Y", 0.1534, 0.3308, 0.78], ["O", 0.9521, 0.6813, 0.8695], ["O", 0.4505, 0.6388, 0.7067], ["Si", 0.2934, 0.9958, 0.8472], ["O", 0.0099, 0.7462, 0.9414], ["Y", 0.5553, 0.6064, 0.5876], ["Y", 0.6658, 0.3411, 0.7585], ["O", 0.9312, 0.7678, 0.7262], ["Y", 0.0961, 0.7923, 0.8858], ["O", 0.183, 0.3216, 0.9514], ["Si", 0.3752, 0.6916, 0.6732], ["O", 0.708, 0.239, 0.6478], ["Y", 0.3196, 0.6755, 0.5766], ["Y", 0.4089, 0.1426, 0.7624], ["O", 0.3108, 0.429, 0.682], ["Y", 0.356, 0.3724, 0.5587], ["Y", 0.3737, 0.2838, 0.6503], ["Y", 0.3209, 0.7316, 0.8057], ["O", 0.3983, 0.5659, 0.7976], ["Y", 0.175, 0.5249, 0.6574], ["Y", 0.219, 0.8482, 0.711], ["Y", 0.623, 0.9031, 0.934], ["O", 0.7397, 0.3063, 0.8497], ["O", 0.1946, 0.5122, 0.7559], ["O", 0.162, 0.6431, 0.983], ["Y", 0.4918, 0.1299, 0.573], ["O", 0.7652, 0.5919, 0.7276], ["O", 0.7462, 0.7429, 0.5238], ["Y", 0.8225, 0.098, 0.6207], ["Y", 0.8958, 0.961, 0.5393], ["Y", 0.612, 0.8666, 0.5503], ["O", 0.5034, 0.925, 0.8892], ["Y", 0.822, 0.0365, 0.7884], ["O", 0.878, 0.7608, 0.6542], ["O", 0.7759, 0.1912, 0.7701], ["Y", 0.1003, 0.0273, 0.7777], ["Y", 0.0681, 0.6889, 0.5513], ["Y", 0.9019, 0.9364, 0.6935], ["Y", 0.7986, 0.3564, 0.9126], ["O", 0.9087, 0.2327, 0.659], ["O", 0.7864, 0.5348, 0.9415], ["O", 0.3449, 0.1905, 0.5446], ["O", 0.3456, 0.811, 0.7548], ["O", 0.1324, 0.1819, 0.7544], ["O", 0.9193, 0.6147, 0.5685], ["O", 0.7901, 0.361, 0.7067], ["Y", 0.0222, 0.0625, 0.8716], ["Y", 0.1091, 0.9489, 0.6148], ["O", 0.3828, 0.8196, 0.6774], ["Y", 0.4978, 0.1102, 0.892], ["O", 0.2394, 0.7046, 0.9106], ["Y", 0.3786, 0.4925, 0.735], ["Y", 0.7523, 0.5588, 0.5155], ["O", 0.9725, 0.0194, 0.643], ["Si", 0.2352, 0.0949, 0.6954], ["O", 0.4891, 0.9886, 0.5198], ["O", 0.5328, 0.9881, 0.7626], ["Y", 0.0094, 0.7575, 0.7891], ["O", 0.0556, 0.4101, 0.645], ["Y", 0.8982, 0.2884, 0.8098], ["Y", 0.8554, 0.5617, 0.8299], ["O", 0.816, 0.4344, 0.7865], ["O", 0.3967, 0.0378, 0.8236], ["O", 0.8129, 0.4056, 0.6311], ["O", 0.2533, 0.6678, 0.6837], ["O", 0.117, 0.5334, 0.918], ["O", 0.4074, 0.3521, 0.9765], ["O", 0.7599, 0.0064, 0.9568], ["Y", 0.5577, 0.6182, 0.8219], ["Y", 0.6548, 0.8805, 0.6448], ["Y", 0.7515, 0.758, 0.7484], ["O", 0.4047, 0.5348, 0.5635], ["Y", 0.5566, 0.9055, 0.8201], ["O", 0.6571, 0.7451, 0.6007], ["Y", 0.5025, 0.8352, 0.7278], ["O", 0.3147, 0.0475, 0.8921], ["Y", 0.6183, 0.5765, 0.6937], ["Si", 0.1375, 0.5548, 0.796], ["O", 0.7544, 0.0082, 0.6687], ["Si", 0.2392, 0.0027, 0.9275], ["Y", 0.1013, 0.2554, 0.6183], ["O", 0.5163, 0.7606, 0.949], ["O", 0.8426, 0.7301, 0.8029], ["Y", 0.4042, 0.7786, 0.8987], ["O", 0.8999, 0.8833, 0.4795], ["O", 0.874, 0.3612, 0.976], ["O", 0.5378, 0.9643, 0.6823], ["O", 0.005, 0.3263, 0.5716], ["O", 0.079, 0.6095, 0.4913], ["O", 0.958, 0.0447, 0.7378], ["Y", 0.3932, 0.4053, 0.8275], ["O", 0.9116, 0.4519, 0.8794], ["O", 0.1135, 0.8617, 0.7598], ["Y", 0.9992, 0.2006, 0.715], ["O", 0.1667, 0.2269, 0.5129], ["O", 0.7178, 0.787, 0.9087], ["Y", 0.3378, 0.8911, 0.5337], ["O", 0.5088, 0.1517, 0.9516], ["O", 0.242, 0.0213, 0.7353], ["O", 0.4835, 0.3091, 0.5953], ["O", 0.1829, 0.4717, 0.8281], ["O", 0.7651, 0.9361, 0.7399], ["O", 0.1561, 0.1143, 0.5793], ["O", 0.0683, 0.8189, 0.6719], ["O", 0.144, 0.1719, 0.6763], ["Y", 0.8289, 0.8279, 0.8603], ["O", 0.8671, 0.9933, 0.8908], ["O", 0.5768, 0.4228, 0.8209], ["O", 0.0026, 0.8802, 0.8396], ["O", 0.0124, 0.6057, 0.6838], ["O", 0.306, 0.9213, 0.9542], ["O", 0.8293, 0.1866, 0.9168], ["O", 0.7801, 0.9198, 0.5919], ["Si", 0.8062, 0.3108, 0.6634], ["O", 0.0012, 0.8412, 0.5727], ["O", 0.4641, 0.7612, 0.8392], ["O", 0.2541, 0.3309, 0.6088], ["O", 0.2326, 0.9928, 0.664], ["O", 0.1623, 0.6069, 0.5959], ["O", 0.402, 0.124, 0.6246], ["O", 0.5414, 0.959, 0.5986], ["Y", 0.9492, 0.463, 0.5999], ["O", 0.6176, 0.1519, 0.4864], ["O", 0.0602, 0.306, 0.8322], ["O", 0.0035, 0.0584, 0.5005], ["O", 0.4919, 0.593, 0.8856], ["Y", 0.8324, 0.7524, 0.5925], ["O", 0.6202, 0.3993, 0.9002], ["O", 0.9907, 0.3414, 0.7514], ["O", 0.8844, 0.4578, 0.496], ["O", 0.728, 0.0084, 0.5218], ["O", 0.1033, 0.1965, 0.902], ["O", 0.6377, 0.7608, 0.694], ["O", 0.5565, 0.2061, 0.7421], ["O", 0.5511, 0.4552, 0.7332], ["O", 0.0385, 0.1799, 0.9767], ["Y", 0.9761, 0.2162, 0.5244], ["Si", 0.2057, 0.6076, 0.9398], ["O", 0.5594, 0.5523, 0.9665], ["O", 0.4155, 0.6604, 0.6301], ["O", 0.3091, 0.5367, 0.9499], ["O", 0.2306, 0.7482, 0.5243], ["O", 0.3264, 0.3849, 0.8833], ["O", 0.2466, 0.0241, 0.517], ["Si", 0.2279, 0.1338, 0.5392], ["O", 0.9569, 0.1102, 0.8165], ["O", 0.2813, 0.8801, 0.5933], ["O", 0.6643, 0.0574, 0.8962], ["Si", 0.1344, 0.2045, 0.9477], ["O", 0.0085, 0.5649, 0.7866], ["Si", 0.7066, 0.1338, 0.5229], ["O", 0.5942, 0.7586, 0.7791], ["Si", 0.7834, 0.0695, 0.9142], ["Y", 0.3988, 0.9594, 0.6375], ["Y", 0.1485, 0.3765, 0.8832], ["O", 0.5245, 0.2545, 0.8562], ["Si", 0.6184, 0.3432, 0.8563], ["O", 0.3388, 0.309, 0.7802], ["Si", 0.9779, 0.7283, 0.6828], ["O", 0.3421, 0.1656, 0.7005], ["O", 0.2805, 0.8673, 0.8533], ["Y", 0.6411, 0.0637, 0.7184], ["O", 0.3776, 0.3907, 0.4923], ["O", 0.1306, 0.9556, 0.9104], ["Y", 0.6501, 0.6248, 0.9148], ["O", 0.7067, 0.6093, 0.8543], ["O", 0.7244, 0.9267, 0.8251], ["O", 0.5943, 0.5386, 0.4942], ["O", 0.5896, 0.5001, 0.6378], ["O", 0.6885, 0.5002, 0.5673], ["O", 0.1824, 0.0453, 0.8337]]}, "definitions": "The barrier for holes is the channel's valence edge less the insulator's, and that for electrons is the insulator's conduction edge less the channel's. By our own rule, the glass's valence edge passes over one filled level for every 20 anions, which in oxides usually puts it 0.2 to 0.7 eV under the highest, and with nitrogen can put it further. Its conduction edge passes over up to as many empty levels that are spread over fewer than ten atoms.", "notes_on_the_results": {"caveats": ["The channel has next to no gap in this calculation, and any that the real one has would lower the barrier for electrons."]}, "run_times": ["r²SCAN and HSE06 on the channel's crystal in our DFT code (8 atoms): 296 s on 16 vCPUs (Intel Xeon).", "melt, quench and vibrations of the glass with PET-MAD, 6 runs (104 atoms): 2,905 to 3,006 s each on 4 vCPUs (AMD EPYC).", "r²SCAN relaxation of the glass in our DFT code, 6 runs (104 atoms): 149 to 583 s each on 16 vCPUs (AMD EPYC, Intel Xeon).", "levels of the glass in our DFT code, once with HSE06 and twice with dielectric-dependent PBE0, 6 runs (104 atoms): 224 to 432 s each on 16 vCPUs (AMD EPYC, Intel Xeon).", "melt and quench of the insulator on the channel with PET-MAD, 10 runs (269 atoms): 813 to 1,860 s each on 16 vCPUs (AMD EPYC).", "r²SCAN relaxation of the stack in our DFT code, 10 runs (269 atoms): 345 to 575 s each on 16 vCPUs (AMD EPYC, Intel Xeon)."]}